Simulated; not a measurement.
{"formula": "CdGaPS", "space_group": "R3m", "property": "point defect", "of": {"defect": "S on P's site"}, "method": {"name": "HSE06 supercell at one k-point, with the atoms held where r²SCAN left them after a search in PBEsol, and corrected for its size", "program": "VASP 6.6.1, with our DFT code for the band gap and the permittivities, and pydefect 0.10.1 for the correction"}, "notes": ["Charges from +1 to −1 were calculated, in a supercell of 48 atoms whose images lie 10.6 Å apart. There, at one mean-value k-point, away from Γ, VASP relaxed twelve defect structures with PBEsol, and then, with r²SCAN, the best at each charge that the defect held. A relaxation stops, often at its first step in the second functional, once it is predicted to gain under 4 meV more in the first or 8 meV in the second, and that gain is counted. One that runs out of steps may have up to 50 meV left. The size correction (after Kumagai and Oba) uses a static permittivity of 10.5 to 10.6 by axis.", "Only the nearest neighbours are listed, so longer bonds may be left out.", "A shallow level's depth isn't the hybrid's own, since the model takes its mass and permittivity from the study in r²SCAN.", "The remaining notes are on the crystal's structure and ground state.", "The gap in r²SCAN is typically 20 to 30% too narrow, by our tests."], "structure": {"cell": {"a": 3.949, "c": 19.997}, "sites": [["Cd", "3a", 0, 0, 0], ["Ga", "3a", 0, 0, 0.4949], ["P", "3a", 0, 0, 0.1261], ["S", "3a", 0, 0, 0.6112]], "relaxed_in": "r²SCAN", "starting_structure": "a calculated one, made by putting other elements into a structure from the Materials Project or the Crystallography Open Database and relaxing it with the learned potential PET-OMat"}, "values": {"host_band_gap_eV": 2.13, "stable_charges": [1, 0], "transition_levels": [{"charges": "+1/0", "above_valence_band_eV": 2.11, "below_conduction_band_eV": 0.02, "kind": "shallow donor"}]}, "ground_state": {"method": "r²SCAN", "program": "our DFT code", "energy_above_hull_meV_per_atom": 39, "magnetic_order": "none"}, "notes_on_the_results": {"notes": ["VASP then ran HSE06 on two of the defect's structures and on the perfect cell, with the atoms held. Those are the states that were stable in r²SCAN or might become so, and the hybrid hasn't tested any other charge. The valence-band top is the perfect cell's highest level, moved by r²SCAN's step from its k-point to the true top, and the gap of 2.1 eV is HSE06's by our DFT code.", "As the Fermi level rises through the gap, the defect's charge goes from +1 to 0. (+1/0) is shallow: no deeper state of its electron was found, and a hydrogen-like model with a calculated band mass of 0.14 free-electron masses binds it by roughly 0.017 eV. No negative state was found to be stable in the gap.", "Counting from the valence-band top, the study from r²SCAN's energies, in the same gap, has (+1/0) shallow, about 0.017 eV from the conduction-band bottom by a hydrogen-like model.", "At a charge of +1, it has 3 Ga at 2.47 Å and 1 Cd at 2.62 Å, where P had 3 Ga at 2.39 Å and 1 Cd at 2.52 Å."], "on_the_method": {"known_error": "This sort of defect wasn't checked systematically, but donors' levels deeper than 0.1 eV were 0.3 eV from measured ones on average, and anion vacancies' 0.5 eV."}}, "run_times": {"this_property": ["Our DFT code, r²SCAN single point (4 atoms, 108 k-points): 5 s on 4 vCPUs (AMD EPYC).", "Our DFT code, HSE06 single point (4 atoms, 108 k-points): 11 s on 16 vCPUs (AMD EPYC).", "Our DFT code, r²SCAN single point with band energies (4 atoms, 256 k-points, bands at 4 k-points): 8 s on 4 vCPUs (AMD EPYC).", "Our DFT code, r²SCAN DFPT Γ-point phonons, permittivity and Born charges with their ground state (4 atoms, 196 k-points, 784-point k-mesh for the density and further k-points of its own for the field's response): 95 s on 4 vCPUs (AMD EPYC).", "pydefect, finite-size charge corrections, 12 runs: 2 to 3 s each on 4 vCPUs, summing to 31 s.", "Its runs, timed or not, include those on the perfect crystal, and the semilocal search for the defect's structures."]}}